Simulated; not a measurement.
{"formula": "HfZrTiNi2Pd2As4", "space_group": "Pm", "property": "relaxed structure and formation energy", "method": {"name": "r²SCAN", "program": "dft", "known_error": "On compounds other than oxides and halides in our tests, it missed measured formation enthalpies by 0.06 eV per atom and volumes by 1.6% on average. Its competing phases and elements may have used any of our builds. Put on one zero, their energies agreed within 0.13 meV per atom in nine of ten, but about one magnetic run in fifty ended in another state."}, "notes": ["A learned potential took the relaxation's first steps, and DFT finished it. No distortion of lower symmetry was looked for, except any that an order of spins or orbitals brings, so the crystal may be unstable against one.", "The values with spin–orbit coupling rest on a further run, with no atom moved. All the others leave it out.", "The hull is built from a list of measured and predicted phases of these elements, in the same method. Most of those were relaxed by a learned potential and then loosely by DFT, which in a few left the potential's cell as it was.", "In our tests the cohesive energies of 22 transition metals missed by 0.4 eV per atom on average, and a compound carries its elements' errors in proportion.", "The states at the Fermi level are averaged over about 0.1 eV.", "A label such as Ni1 counts that element's sites, in the structure's order.", "The formation energy is relative to hcp Hf, ω-Zr (lower in r²SCAN than its usual form), ω-Ti (lower in r²SCAN than its usual form), ferromagnetic fcc Ni, fcc Pd (ferromagnetic in r²SCAN, unlike the real metal; the moments lower that metal by about 10 meV per Pd atom) and black As (not its usual form).", "Our list of phases has no other structure of this formula, so none was compared."], "structure": {"cell": {"a": 6.491, "b": 3.834, "c": 7.342, "beta": 91.04}, "sites": [["Hf", "1a", 0, 0, 0], ["Zr", "1b", 0.4447, 0.5, 0.5124], ["Ti", "1a", 0.5144, 0, 0.1265], ["Ni", "1a", 0.5968, 0, 0.7693], ["Ni", "1b", 0.3549, 0.5, 0.8782], ["Pd", "1a", 0.1187, 0, 0.3836], ["Pd", "1b", 0.819, 0.5, 0.256], ["As", "1a", 0.222, 0, 0.7118], ["As", "1a", 0.7269, 0, 0.4592], ["As", "1b", 0.2398, 0.5, 0.1784], ["As", "1b", 0.7214, 0.5, 0.9161]], "relaxed_in": "r²SCAN", "before_relaxation": {"source": "a calculated one from the Open Quantum Materials Database", "space_group": "Pm", "cell": {"a": 6.474, "b": 3.855, "c": 7.411, "beta": 90.84}, "sites": [["Hf", "1a", 0, 0, 0], ["Zr", "1b", 0.4447, 0.5, 0.5101], ["Ti", "1a", 0.514, 0, 0.1282], ["Ni", "1a", 0.5967, 0, 0.7675], ["Ni", "1b", 0.3483, 0.5, 0.8764], ["Pd", "1a", 0.1202, 0, 0.3821], ["Pd", "1b", 0.8199, 0.5, 0.2551], ["As", "1a", 0.2178, 0, 0.7089], ["As", "1a", 0.7298, 0, 0.459], ["As", "1b", 0.2396, 0.5, 0.1779], ["As", "1b", 0.7194, 0.5, 0.9165]]}}, "values": {"formation_energy_eV_per_atom": -0.821, "energy_above_hull_meV_per_atom": 21, "cohesive_energy_eV_per_atom": 4.98, "band_gap_eV": 0.0, "states_at_fermi_level_per_eV_per_atom": 0.18, "unenhanced_sommerfeld_coefficient_mJ_per_K2_per_mol_of_atoms": 0.43, "density_g_per_cm3": 8.61, "volume_Å3_per_atom": 16.61, "magnetic_order": "none", "formation_energy_with_spin_orbit_eV_per_atom": -0.819, "band_gap_with_spin_orbit_eV": 0.0, "states_at_fermi_level_with_spin_orbit_per_eV_per_atom": 0.18, "dimensions_of_bonding": 3, "is_polar": true, "nearest_neighbours_Å": {"Ni–As": 2.34, "Pd–As": 2.49, "Hf–As": 2.58, "Ti–As": 2.65, "Zr–As": 2.68}, "neighbours": {"Hf": "5 As (1 at 2.58, 2 at 2.70 and 2 at 2.78 Å), 3 Pd (1 at 2.91 and 2 at 2.94 Å), 3 Ni (1 at 3.09 and 2 at 3.14 Å) and 2 Ti at 3.30 and 3.45 Å", "Zr": "5 As (2 at 2.68, 1 at 2.77 and 2 at 2.83 Å), 3 Ni (1 at 2.76 and 2 at 2.85 Å), 3 Pd (2 at 3.00 and 1 at 3.10 Å) and 2 Ti at 3.46 Å [1 more As at 3.44 Å]", "Ti": "5 As (2 at 2.65, 1 at 2.78 and 2 at 2.82 Å), 3 Ni (1 at 2.69 and 2 at 2.83 Å), 3 Pd (2 at 2.90 and 1 at 3.21 Å), 2 Hf at 3.30 and 3.45 Å and 2 Zr at 3.46 Å [1 more As at 3.56 Å]", "Ni1": "4 As (2 at 2.34, 1 at 2.44 and 1 at 2.46 Å), 2 Ni at 2.61 Å, 1 Ti at 2.69 Å, 2 Zr at 2.85 Å and 1 Hf at 3.09 Å [NiAs₄ tetrahedron, angles 101 to 114°]", "Ni2": "4 As (1 at 2.34, 1 at 2.39 and 2 at 2.42 Å), 2 Ni at 2.61 Å, 1 Zr at 2.76 Å, 2 Ti at 2.83 Å and 2 Hf at 3.14 Å [NiAs₄ tetrahedron, angles 103 to 114°]", "Pd1": "4 As (1 at 2.49, 2 at 2.57 and 1 at 2.61 Å), 2 Pd at 2.88 Å, 1 Hf at 2.91 Å, 2 Zr at 3.00 Å and 1 Ti at 3.21 Å [PdAs₄ tetrahedron, angles 92 to 119°]", "Pd2": "4 As (2 at 2.51, 1 at 2.56 and 1 at 2.80 Å), 2 Pd at 2.88 Å, 2 Ti at 2.90 Å, 2 Hf at 2.94 Å and 1 Zr at 3.10 Å [PdAs₄ tetrahedron, uneven bonds, angles 92 to 121°]", "As1": "3 Ni (2 at 2.42 and 1 at 2.46 Å), 1 Pd at 2.49 Å, 1 Hf at 2.58 Å and 2 Zr at 2.83 Å", "As2": "1 Ni at 2.44 Å, 3 Pd (2 at 2.51 and 1 at 2.61 Å), 2 Zr at 2.68 Å and 1 Ti at 2.78 Å", "As3": "1 Ni at 2.34 Å, 3 Pd (2 at 2.57 and 1 at 2.80 Å), 2 Ti at 2.65 Å, 1 Zr at 2.77 Å and 2 Hf at 2.78 Å", "As4": "3 Ni (2 at 2.34 and 1 at 2.39 Å), 1 Pd at 2.56 Å, 2 Hf at 2.70 Å and 2 Ti at 2.82 Å"}, "shortest_distances_of_other_pairs_Å": {"Hf–Hf": 3.83, "Zr–Zr": 3.83, "Ti–Ti": 3.83}, "lowest_mixture_of_other_formulas": [{"formula": "Ti3Ni4As4", "space_group": "Pm", "share_of_atoms": 0.333, "formation_energy_eV_per_atom": -0.76, "structure_is_from": "OQMD"}, {"formula": "Hf3Pd4As4", "space_group": "Pm", "share_of_atoms": 0.323, "formation_energy_eV_per_atom": -0.847, "structure_is_from": "OQMD"}, {"formula": "Zr2Ni3As3", "space_group": "Pnma", "share_of_atoms": 0.162, "formation_energy_eV_per_atom": -0.861, "structure_is_from": "OQMD"}, {"formula": "Zr3Pd4As4", "space_group": "Pm", "share_of_atoms": 0.153, "formation_energy_eV_per_atom": -0.934, "structure_is_from": "OQMD"}, {"formula": "ZrAs", "space_group": "P6_3/mmc", "share_of_atoms": 0.017, "formation_energy_eV_per_atom": -1.332, "structure_is_from": "the Materials Project"}, {"formula": "HfPd3", "space_group": "P6_3/mmc", "share_of_atoms": 0.011, "formation_energy_eV_per_atom": -0.881, "structure_is_from": "the Materials Project"}], "energy_above_that_mixture_meV_per_atom": 21}, "notes_on_the_results": {"notes": ["Through its 5 As, Hf shares edges with 2 Hf, 2 Ti, 3 Ni and 3 Pd, and corners with 4 Zr, 4 Ti, 5 Ni and 3 Pd. Through its 5 As, Zr shares edges with 2 Zr, 2 Ti, 3 Ni and 3 Pd, and corners with 4 Hf, 3 Ni and 5 Pd. Through its 5 As, Ti shares edges with 2 Hf, 2 Zr, 2 Ti, 3 Ni and 3 Pd, and corners with 4 Hf, 3 Ni and 5 Pd. Through its 4 As, Ni1 shares edges with 1 Hf, 2 Zr, 1 Ti and 2 Ni, and corners with 3 Hf, 3 Ti, 2 Ni (Ni–As–Ni 110°) and 6 Pd. Through its 4 As, Ni2 shares edges with 2 Hf, 1 Zr, 2 Ti and 2 Ni, and corners with 2 Hf, 3 Zr, 2 Ni (Ni–As–Ni 105°) and 6 Pd. Through its 4 As, Pd1 shares edges with 1 Hf, 2 Zr, 1 Ti and 2 Pd, and corners with 3 Hf, 2 Zr, 3 Ti, 6 Ni and 2 Pd (Pd–As–Pd 96°). Through its 4 As, Pd2 shares edges with 2 Hf, 1 Zr, 2 Ti and 2 Pd, and corners with 3 Zr, 2 Ti, 6 Ni and 2 Pd (Pd–As–Pd 100°).", "No lower state came from starting with parallel or opposed spins.", "It has no gap, as the valence and conduction bands overlap, by at least 0.24 eV.", "With spin–orbit coupling it has no gap, as the valence and conduction bands overlap by at least 0.23 eV. Without it there is none, as they overlap by at least 0.24 eV. The two overlaps come from different k-points, so a change in them needn't all be the coupling's."]}, "run_times": {"relaxation_and_ground_state": ["The learned potential PET-OMat, first guess at the structure, which DFT may not use (11 atoms): 7 s on 4 vCPUs (AMD EPYC).", "r²SCAN single point, 3 runs (11 atoms): from 30 s (54 k-points, spin-polarised) to 32 s (192 k-points, light settings) on 4 vCPUs (Intel Xeon), summing to 92 s.", "r²SCAN single point, 8 runs: from 13 s (11 atoms, 192 k-points, spin-polarised, light settings) to 36 s (22 atoms, 96 k-points, spin-polarised, light settings) on 16 vCPUs, summing to 3.5 min.", "r²SCAN relaxation (11 atoms, 210 k-points, 6 steps): 18 s on 16 vCPUs (AMD EPYC).", "r²SCAN single point with band energies, 3 runs (11 atoms, 240 k-points): from 35 s (bands at 45 k-points) to 48 s (bands at 334 k-points) on 16 vCPUs, summing to 2.1 min.", "r²SCAN single point with density of states (11 atoms, 96 k-points, 768-point k-mesh for the density of states): 13 s on 16 vCPUs (AMD EPYC).", "r²SCAN+SOC single point with density of states (11 atoms, 96 k-points, 768-point k-mesh for the density of states): 63 s on 16 vCPUs (AMD EPYC).", "r²SCAN+SOC single point with band energies (11 atoms, 96 k-points, bands at 15 k-points): 23 s on 16 vCPUs (AMD EPYC).", "Together these used 2.1 vCPU-hours."]}}